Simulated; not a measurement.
{"formula": "(NH4)2NaRh(NO2)6", "space_group": "Fm-3", "property": "large polarons", "method": {"name": "r²SCAN, by Fröhlich's model and Feynman's solution of it, from the band masses, the Born charges and the vibrations at Γ", "program": "dft", "known_error": "In our tests on six simple semiconductors and halides, the electrons' coupling lay within 20% of the value that follows from measurements in five (listed by Devreese, arXiv:cond-mat/0004497) and was half of it in CuCl (whose measured phonon we took from memory), and holes, edges of d or f bands and compounds of Pb, Bi or Po weren't tested."}, "notes": ["The remaining notes are on the crystal's structure and ground state.", "In our tests on compounds of Rh, Ir, Pd, Pt or Au with oxygen or a halogen, the gap in r²SCAN was typically 30 to 50% narrower than HSE06's, which may itself be too wide."], "values": {"electron_frohlich_coupling": null, "electron_polaron_binding_meV": null, "electron_polaron_mass_m_e": null, "hole_frohlich_coupling": null, "hole_polaron_binding_meV": null, "hole_polaron_mass_m_e": null, "mean_longitudinal_polar_phonon_meV": null}, "structure": {"cell": {"a": 10.509}, "sites": [["Na", "4a", 0, 0, 0], ["Rh", "4b", 0.5, 0.5, 0.5], ["N", "8c", 0.25, 0.25, 0.25], ["N", "24e", 0.3039, 0, 0], ["H", "32f", 0.306, 0.306, 0.306], ["O", "48h", 0, 0.1018, 0.2451]], "relaxed_in": "r²SCAN", "starting_structure": "a calculated one from the Materials Project"}, "ground_state": {"method": "r²SCAN", "program": "dft", "energy_above_hull_meV_per_atom": 185, "magnetic_order": "none"}, "notes_on_the_results": {"notes": ["A vibration at Γ is imaginary, at 274i cm⁻¹, so the crystal would distort. That vibration's kinetic energy is 98% H. The model can't be solved with that vibration. ε∞, which doesn't depend on the vibrations, is 3.00."]}, "run_times": {"this_property": ["r²SCAN DFPT Γ-point phonons, permittivity and Born charges with their ground state (30 atoms, 3×3×3 k-mesh, further k-points of its own for the field's response): 22 s on 16 vCPUs (Intel Xeon).", "r²SCAN single point with band energies, 2 runs (30 atoms, 3×3×3 k-mesh): 8 s (bands at 56 k-points) and 10 s (bands at 70 k-points) on 16 vCPUs (Intel Xeon).", "Together these used 11 vCPU-minutes."]}}